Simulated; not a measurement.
{"formula": "Sr3Ti2NbO9", "space_group": "P-3m1", "property": "Bader charges", "method": {"name": "r²SCAN+U (U = 1.4 eV on Ti), with Bader's analysis of the density", "program": "our DFT code", "known_error": "In our tests on over 100 crystals, our DFT code's and VASP's mean charges of an element differed by 0.01 e in the median, and by about 0.3 e at most, in perchlorates, where our DFT code's match a calculation with all the electrons."}, "notes": ["A Bader charge is not an oxidation state: in a salt it's usually smaller, and in an alloy it also counts how the atoms share the space.", "Our own script averages the atoms' charges, and gives any maximum of the density on a bond between two like atoms of a non-metal or metalloid to those atoms.", "Electrons between the atoms, as in an electride, count as an atom's unless the density has a maximum there."], "caution": "The crystal's structure or ground state is in some doubt; see the notes after the results.", "values": {"mean_charges_e": {"Sr": 1.63, "Ti": 2.29, "Nb": 2.71, "O": -1.35}, "mean_basin_volumes_Å3": {"Sr": 15.9, "Ti": 6.9, "Nb": 8.9, "O": 12.8}}, "structure": {"cell": {"a": 5.591, "c": 6.855}, "sites": [["Sr", "1a", 0, 0, 0], ["Sr", "2d", "1/3", "2/3", 0.3278], ["Ti", "2d", "1/3", "2/3", 0.8397], ["Nb", "1b", 0, 0, 0.5], ["O", "3e", 0.5, 0, 0], ["O", "6i", 0.1677, 0.8323, 0.6682]], "relaxed_in": "r²SCAN+U (U = 1.4 eV on Ti)", "starting_structure": "a calculated one from the Alexandria database"}, "ground_state": {"method": "r²SCAN+U", "program": "our DFT code", "energy_above_hull_meV_per_atom": 0, "magnetic_order": "none"}, "notes_on_the_results": {"notes": ["The remaining notes are on the crystal's structure and ground state.", "The ground state's Fermi level lies about 0.5 eV above a gap of about 2.7 eV, with 1 electron between them for every 15 atoms.", "The crystal comes out as a metal with its U, which suits insulators: a U favours moments, and an order of charges or orbitals that would open a gap can be missed."]}, "run_times": {"this_property": ["Our DFT code, r²SCAN+U single point with Bader charges (15 atoms, 486 k-points): 37 s on 4 vCPUs (AMD EPYC)."]}}